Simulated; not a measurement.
{"formula": "K2CO3", "space_group": "C2/c", "property": "point defect", "of": {"defect": "K vacancy", "site": ["K", "4a", 0, 0, 0]}, "method": {"name": "r²SCAN supercell at one k-point, searched from several starting structures in PBEsol, corrected for its size, and set against HSE06's band edges", "program": "VASP 6.6.1, with our DFT code for the band edges and the permittivity, and pydefect 0.10.1 for the correction"}, "notes": ["The remaining notes are on the crystal's structure and ground state.", "The gap in r²SCAN is typically 20 to 30% too narrow, by our tests."], "caution": "Some of these results are doubtful; see the notes after them.", "values": {"stable_charges": null, "transition_levels": null, "formation_energy_with_fermi_level_at_valence_band_top_eV": null, "formation_energy_with_fermi_level_in_mid_gap_eV": null}, "structure": {"cell": {"a": 5.592, "b": 10.033, "c": 6.752, "beta": 100.83}, "sites": [["K", "4a", 0, 0, 0], ["K", "4e", 0, 0.3344, 0.25], ["C", "4e", 0, 0.6681, 0.25], ["O", "4e", 0, 0.7969, 0.25], ["O", "8f", 0.1719, 0.3959, 0.6872]], "relaxed_in": "r²SCAN", "starting_structure": "a calculated one from the Materials Project"}, "ground_state": {"method": "r²SCAN", "program": "our DFT code", "energy_above_hull_meV_per_atom": 0, "magnetic_order": "none"}, "notes_on_the_results": {"notes": ["Charges from +1 to −1 were calculated, in a supercell of 60 atoms whose images lie 9.5 Å apart. There, at one mean-value k-point, away from Γ, VASP relaxed eight defect structures with PBEsol, and then, with r²SCAN, the best at each charge that the defect held. A relaxation stops, often at its first step in the second functional, once it is predicted to gain under 4 meV more in the first or 8 meV in the second, and that gain is counted. One that runs out of steps may have up to 50 meV left. The size correction (after Kumagai and Oba) uses a static permittivity of 5.9 to 7.9 by axis. Of two sites it is on the one that is lowest at a charge of −1, by 0.19 eV in PBEsol. Its other charges were started only there, and on another site its levels may differ.", "The band edges are HSE06's, by our DFT code, 5.8 eV apart. Aligned by the mean electrostatic potential, HSE06's valence-band top lies 0.89 eV below r²SCAN's, and its conduction-band bottom 0.31 eV above r²SCAN's, whose gap is 4.60 eV with the supercell's settings. Unless it is said below, a deep level stays put while those edges move, so its depth changes by that edge's shift.", "The defect's levels aren't settled, since at a charge of 0 a run didn't finish or didn't settle.", "The study goes on without counting those runs of the defect, so none of the numbers below is settled. As the Fermi level rises through the gap, the defect's charge goes from 0 to −1. (0/−1) lies 1.68 eV above the valence-band top and 4.11 eV below the conduction-band bottom: its hole traps itself on and around one O (one with 1 C and 3 K neighbours). That comes from the closed shell's own orbital, counted from the band edge, which avoids the self-interaction that spreads such a carrier. This level moves with that edge, so HSE06's shift is no part of its depth.", "At a charge of −1, its 6 nearest O (at first 2.63 to 2.73 Å away) move by 0.1 to 0.3 Å outwards. At a charge of 0 the defect has the trapped hole. 42% of its orbital is on one O, with 55% in all on two more O nearby. The first O's bond to C, of 1.29 Å, shortens by 0.01 Å, and its 3 bonds to K, of 2.59 to 2.80 Å, lengthen by between 0.11 and 0.16 Å. The O moves 0.21 Å relative to those neighbours.", "Formation energy, not settled: −0.88 eV with the Fermi level in mid-gap (0.33 eV at the valence-band top and −3.78 eV at the conduction-band bottom), under the conditions of growth that favour the defect most, with a chemical potential, counted from the element at 0 K, of −2.97 eV for K, in equilibrium with O₂ gas at 1000 K and 1 bar and solid K₂C₂O₅ from our own calculations. Under the conditions that favour it least, it costs 2.97 eV more. Where the energy is below zero, the defect would form until it had moved the Fermi level.", "At a charge of 0 the defect can capture an electron from the conduction-band bottom, which frees 4.11 eV. Its luminescence isn't settled, since its levels aren't, so these numbers are only for information. The atoms then move, by 3.7 amu^½ Å in mass-weighted distance, and give 1.03 eV to phonons, so the emission peaks at 3.08 eV. Of that relaxation, 0.48 eV is the correction for the cell's size, mostly for the ions' polarisation beyond it. The motion and its forces are only those within the cell. By the forces that set off that motion, the phonons' mean energy is 74 meV, and so the Huang–Rhys factor is 14. That makes the band 0.65 eV wide at half its height in the cold, and 0.69 eV at 300 K. The two states' parabolas cross 2.3 eV up, which is the classical barrier to capture without light. Any error in HSE06's gap passes into these energies.", "At a charge of 0 at least one starting structure didn't settle, or rearranged the whole cell, and is left out.", "Another form of this crystal is 2 meV per atom lower, so this one may be unstable to a distortion that this supercell can't hold."], "on_the_method": {"known_error": "This sort of defect wasn't checked systematically, but donors' levels deeper than 0.1 eV were 0.4 eV from measured ones on average, and anion vacancies' 0.6 eV; formation energies were 0.5 eV off for Schottky and Frenkel pairs, nearly all in halides, and a like calculation of neutral oxygen vacancies was 0.8 eV off."}}, "run_times": {"this_property": ["Our DFT code, r²SCAN single point (12 atoms, 48 k-points): 5 s on 4 vCPUs (AMD EPYC).", "Our DFT code, HSE06 single point with band energies (12 atoms, 30 k-points, bands at 1 k-point): 27 s on 16 vCPUs (AMD EPYC).", "Our DFT code, r²SCAN single point with band energies (12 atoms, 108 k-points, bands at 4 k-points): 6 s on 4 vCPUs (AMD EPYC).", "Our DFT code, r²SCAN DFPT Γ-point phonons, permittivity and Born charges with their ground state (12 atoms, 48 k-points, further k-points of its own for the field's response): 20 s on 16 vCPUs (AMD EPYC).", "pydefect, finite-size charge corrections, 15 runs: 2 to 5 s each on 4 vCPUs, summing to 41 s.", "Its runs, timed or not, include those on the perfect crystal, and any on an element, but not those behind its hull of competing phases."]}}